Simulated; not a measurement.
{"property": "adsorption energy", "adsorbate": "MeNH2", "adsorbate_name": "methylamine", "adsorbate_formula": "CH5N", "surface": "bare RuAl(110)", "series": ["Adsorption of ammonia and the methylamines on bare RuAl(110), changing the number of methyl groups", "Adsorption of ammonia and the primary amines, RNH2, on bare RuAl(110), changing the group R", "Adsorption of MeNH2 on bare silicides and aluminides, changing the compound"], "definition": "The energy of the slab with one adsorbate, less those of the relaxed clean slab and the free adsorbate, so that a negative one means binding. It has no zero-point, thermal or spin–orbit term.", "method": "Plane-wave PAW DFT, with a dipole correction and Gaussian smearing of 0.2 eV, extrapolated to none. r²SCAN+rVV10 relaxed the slabs at a cutoff of 570 eV with a shifted 2×2 mesh, and their energies are single points with a Γ-centred 3×3 mesh. rev-vdW-DF2, vdW-DF2 and RPBE each relaxed the lowest structure and its references again, with no search of its own (so a looser form may be lower in it) and with the slab scaled to its own lattice, at 510 eV (570 for vdW-DF2). The free adsorbate is in a box, at Γ with 0.01 eV of smearing. The DFT code's cutoffs are the middle of a smooth edge, and its single points have its search for lower electronic states. The slab's runs have no spin, though r²SCAN+rVV10 would lower the clean one's free energy at this smearing by 0.04 eV by making it magnetic, which is probably an artefact.", "slab": "The slab was cut from the bulk crystal, with 4 atomic layers. The lowest 2 are held at the bulk's places. Its cell has 32 Ru and 32 Al, and one adsorbate on one side, which is 1.00 per nm².", "search": "The learned potential PET-MAD with D3 and another learned potential proposed poses from 240 starts and 48 further moves. DFT took a few steps in 10 trials, and went on to relax 5. The search was for the whole molecule, and didn't look for its reactions, whose products may lie much lower. Starts were put in contact, so a barrier may lie between the gas and a structure here.", "known_errors": "Against 16 measured energies of NH₃ and small organic molecules on Cu, Ag, Au and Pt, r²SCAN+rVV10 failed our check. It missed them by 0.22 eV on average (31% of their mean), always binding too strongly, and changes between like cases by 0.22 eV (42%). The other methods' errors in the energies were 11% in rev-vdW-DF2, 34% in vdW-DF2 and 55% in RPBE (4 cases). Against the RPA on its own structures, on Cu, Ru, Mo and TiN, r²SCAN+rVV10 bound molecules more strongly by 0.42 eV on average (44%, in 38 cases), and atoms and radicals by 0.45 eV (12%, in 17). rev-vdW-DF2 did so by 21% and 13%. In 70 random cases, two searches that were at least as thorough as this one differed by over 0.05 eV in five (by up to 1.2 eV, or about 50%), and in a sixth only one of them found a minimum with the molecule whole. So a lower structure is missed in a few per cent or more. In 25 cases, 1.3 to 2 times the area moved the energy by 0.02 eV on average (1%), and 0.19 at most. On ten metallic faces two more held layers moved CO's and O's energies by 0.06 eV on average (2%), and by 0.13 at most.", "adsorption_energy_eV": {"r²SCAN+rVV10": -1.36, "rev-vdW-DF2": -1.24, "vdW-DF2": -0.93, "RPBE": -0.66}, "agreement": "The 4 functionals agree on the sign. They span 0.70 eV, or 51% of r²SCAN+rVV10's value.", "log10_of_the_desorption_rate_per_s": {"about": "Only an estimate, which takes the binding energy for the barrier. Its prefactor of 1e15 per second is assumed, and could be off by two or three powers of ten. Each 0.1 eV of error in the energy is about another, and r²SCAN+rVV10 mostly binds too strongly, so the true rate is probably higher, and may lie outside the range. A reaction may come first.", "150 °C": {"r²SCAN+rVV10": -1, "range_over_the_functionals": [-1, 7]}, "300 °C": {"r²SCAN+rVV10": 3, "range_over_the_functionals": [3, 9]}}, "in_r²SCAN+rVV10": {"geometry": {"about": "A bond here is a distance within 0.4 Å of the sum of two covalent radii, or 0.3 Å with H.", "binding": "Its N is bonded to 1 Ru of the surface.", "bonds_to_the_surface": {"adsorbate N (which had bonds to 1 C and 2 H) to surface Ru": {"ang": [2.22], "bond_index_ICOBI": [0.33]}}, "height_of_its_lowest_N_over_the_outermost_Al_and_Ru_ang": 2.37, "its_most_changed_bonds_free_and_adsorbed_ang": {"C–N": [[1.462, 1.476]], "C–H": [[1.098, 1.091], [1.09, 1.094], [1.09, 1.089]], "N–H": [[1.012, 1.015], [1.012, 1.014]]}, "angles_free_and_adsorbed_deg": {"at its bonded N": [[106.2, 110.2, 110.2], [105.9, 109.3, 109.9]]}, "largest_move_in_the_slab_but_for_H_ang": {"Ru": 0.15}, "shortest_distance_to_its_periodic_images_ang": 7.48}, "parts_of_the_energy_eV": {"straining_the_slab": 0.08, "straining_the_adsorbate": 0.02, "joining_the_two_in_those_shapes": -1.46}, "rVV10's_term_within_the_whole_eV": -0.23, "bader_charges_e": {"net_on_the_adsorbate's_atoms": 0.11, "at_its_closest_bonds_before_and_after": {"adsorbate N (which had bonds to 1 C and 2 H)": [-1.03, -1.05], "surface Ru": [-1.84, -1.55]}}, "dipole_of_the_free_adsorbate_debye": 1.31, "work_function_clean_and_covered_eV": [4.82, 3.87], "d_band_centre_of_the_clean_site_from_the_fermi_level_eV": {"Ru": -0.92}, "other_relaxed_structures": [{"binding": "Its N is bonded to 1 Al of the surface.", "closest_bonds": ["adsorbate N (which had bonds to 1 C and 2 H) to surface Al, 2.12 Å"], "energy_from_the_same_zero_eV": -0.85}], "structure": {"about": "In Å, from the slab's nearest atom, with z along the outward normal.", "cell_ang": [[11.907, 0.0, 0.0], [-5.954, 8.42, 0.0], [0.0, 0.0, 23.0]], "adsorbate": ["C 1.08 -0.55 3.00", "N -0.01 0.06 2.22", "H 2.03 -0.12 2.67", "H 0.96 -0.38 4.07", "H 1.11 -1.62 2.80", "H -0.08 1.04 2.45", "H -0.90 -0.35 2.50"], "nearest_atoms_of_the_slab": ["Ru 0.00 0.00 0.00", "Ru 3.00 0.00 -0.18", "Al 1.48 -2.10 -0.18", "Al -1.50 2.10 -0.18", "Al 1.49 2.10 -0.18", "Al -1.50 -2.09 -0.17", "Ru -3.02 0.00 -0.17", "Ru -0.01 -4.20 -0.17", "Ru -0.01 4.20 -0.17", "Al 4.46 -2.11 -0.15"]}}, "as_the_other_functionals_relaxed_it": {"rev-vdW-DF2": {"lattice_longer_by_percent": 0.5, "bond_from_its_N_to_Ru_ang": 2.23}, "vdW-DF2": {"lattice_longer_by_percent": 2.7, "bond_from_its_N_to_Ru_ang": 2.34}, "RPBE": {"lattice_longer_by_percent": 1.5, "bond_from_its_N_to_Ru_ang": 2.29}}, "orbital_levels_from_the_vacuum_eV": {"about": "An empty level within 1.2 eV of the vacuum is left out.", "r²SCAN+rVV10": {"free_adsorbate": {"highest_filled": -5.67}}}, "runs_below": "They are those on the slab with its adsorbate, and any that ran out of memory. The references' had like inputs, and are left out with their warnings. The first steps were stopped after six on purpose, which the DFT code can call a failure.", "run_times": ["relaxations with a learned potential, and not DFT (71 atoms): 15 s on one shared H100.", "search for poses with the learned potential PET-MAD-S 1.6.0 and D3 (71 atoms): 629 s on 16 vCPUs (AMD EPYC).", "r²SCAN+rVV10 first steps from several poses in the DFT code, 3 runs (71 atoms): 432 to 885 s each on 8 vCPUs (AMD EPYC, Intel Xeon).", "r²SCAN+rVV10 relaxation, 4 runs (71 atoms): 33 to 652 s each on 8 vCPUs (AMD EPYC, Intel Xeon).", "r²SCAN+rVV10 single point, 4 runs (71 atoms): 220 to 1,393 s each on 8 vCPUs (AMD EPYC, Intel Xeon).", "rev-vdW-DF2 relaxation (71 atoms): 174 s on 8 vCPUs (Intel Xeon).", "rev-vdW-DF2 single point (71 atoms): 183 s on 8 vCPUs (Intel Xeon).", "vdW-DF2 relaxation (71 atoms): 353 s on 8 vCPUs (AMD EPYC).", "vdW-DF2 single point (71 atoms): 90 s on 8 vCPUs (Intel Xeon).", "RPBE relaxation (71 atoms): 83 s on 8 vCPUs (AMD EPYC).", "RPBE single point (71 atoms): 47 s on 8 vCPUs (AMD EPYC)."]}